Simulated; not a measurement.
{"formula": "Ba3CoSn2O9", "space_group": "P-3m1", "property": "lattice thermal conductivity", "of": {"temperature_K": 600}, "method": {"name": "the phonons' Boltzmann equation with three-phonon, four-phonon and isotope scattering but none by spins, and wave-like tunnelling between branches, on forces from r²SCAN+U", "program": "The DFT code, phono3py 4.13 and FourPhonon 1.3, with our own scripts for the force constants", "known_error": "Our test against measurement left out runs that failed such a check."}, "notes": ["The crystal is taken as perfectly ordered, and any mixing of its elements on one kind of site, as in a solid solution, would usually lower the conductivity, and greatly if their masses differ widely.", "An element's sites are numbered in the order in which the structure lists them.", "Wavevectors q are in the reciprocal axes of the conventional cell.", "The values leave out spin–orbit coupling.", "The remaining notes are on the crystal's structure and ground state.", "In our tests on oxides, the gap in r²SCAN with a U missed measured ones by 0.5 eV on average, and was about as often too wide as too narrow.", "r²SCAN+U can choose the wrong magnetic order, or give one to a crystal that really has none."], "caution": "Some of these results are doubtful; see the notes after them.", "structure": {"cell": {"a": 5.767, "c": 7.069}, "sites": [["Ba", "1a", 0, 0, 0], ["Ba", "2d", "1/3", "2/3", 0.3385], ["Co", "1b", 0, 0, 0.5], ["Sn", "2d", "1/3", "2/3", 0.8301], ["O", "3e", 0.5, 0, 0], ["O", "6i", 0.1628, 0.8372, 0.6615]], "relaxed_in": "r²SCAN+U (U = 2.3 eV on Co)", "starting_structure": "a calculated one from the Alexandria database"}, "values": {"conductivity_W_per_m_K": null}, "ground_state": {"method": "r²SCAN+U", "program": "dft", "energy_above_hull_meV_per_atom": 93, "magnetic_order": "antiferromagnetic", "kind_of_order_is_decided_in_this_method": false}, "notes_on_the_results": {"notes": ["The conductivity isn't settled, since the fitted force constants miss the cubic forces by 40.6%, where the limit is 25%. That is a failure of the fit, which in a magnet or a metal can come of the electrons changing their state as the atoms move.", "Its phonons' widths are on average 9.1% of their frequencies, where we trust this perturbation theory only up to 8%. The solution itself came to 1.95 W/(m K), as a mean over directions. That and the figures below may be far off, and count as no values. In our tests, crystals that were too anharmonic mostly came out at 0.4 to 0.9 times their measured conductivities, but CuI at 4 times. The force constants were fitted to the forces in 44 randomly displaced supercells, with Born charges found by perturbation theory with PBEsol+U, on the crystal as relaxed in that, with a U of 3.32 eV on Co.", "By direction, the solution came to 2.01 W/(m K) in the plane of a and b, and 1.83 along c.", "The forces are those of the antiferromagnetic state that was calculated, at 0 K. Its spins then have less symmetry than the crystal, so the fit averages the force constants over their domains, and misses the harmonic forces by 3.6%. Heat that the spins carry is left out, and so is their scattering of phonons. That scattering would lower the lattice's part, above all where the spins are disordered. In our test at 300 K, MnF₂, MnO and MnTe, and NiO and Fe₂O₃ with a U, came out at 0.7 to 1.4 times their measured conductivities, but Cr₂O₃ at 3.4 times.", "The heat capacity is 2.91 MJ/(m³ K). In displacements as large as classical thermal motion's, the cubic forces are 28% of the harmonic ones. The strongest bonds set that figure, which says little of a loosely held atom. Over all the modes, most of which carry little heat, the phonons' widths are on average 9.1% of their frequencies. Four-phonon collisions make 17% of the scattering of those that carry the heat.", "Half of the heat is carried by phonons below 87 cm⁻¹, and nine tenths below 319, in a spectrum that reaches 750. Half is carried by free paths of over 1.6 nm, in modes that hold 2.5% of the heat capacity. Half is carried by phonons that are faster than 2.7 km/s, and half by those that live longer than 1.0 ps. These medians follow whichever modes still carry the heat, so more scattering can raise them.", "By frequency, in steps of 50 cm⁻¹ from zero, the shares of the heat are 31, 21, 9, 12, 7, 6, 5, 2 and 1%, with 5% above 450. By branch, counted from the lowest at each wavevector, the first 6 carry 11, 19, 19, 2, 2 and 1%, and the other 39 together 46%.", "These are the 8 modes with the largest shares of the heat on this mesh of 567 wavevectors, each with its number of equivalent wavevectors, its frequency, speed and lifetime, and their joint share: branch 3 at q = (1/9, 0, 0), ×6, 46 cm⁻¹, 6.0 km/s, 6.4 ps, 8.0%; branch 3 at q = (0, 0, 1/7), ×2, 42 cm⁻¹, 6.1 km/s, 9.1 ps, 3.8%; branch 2 at q = (0, 1/9, 1/7), ×6, 36 cm⁻¹, 3.3 km/s, 9.6 ps, 3.2%; branch 3 at q = (1/9, 0, 1/7), ×6, 61 cm⁻¹, 5.5 km/s, 3.3 ps, 3.0%; branch 2 at q = (1/9, 0, 0), ×6, 26 cm⁻¹, 3.4 km/s, 7.3 ps, 2.9%; branch 1 at q = (0, 1/9, 1/7), ×6, 36 cm⁻¹, 3.4 km/s, 8.2 ps, 2.7%; branch 1 at q = (1/9, 0, 0), ×6, 25 cm⁻¹, 3.3 km/s, 5.0 ps, 1.9%; branch 2 at q = (1/9, 0, 1/7), ×6, 35 cm⁻¹, 3.2 km/s, 5.8 ps, 1.8%. The modes nearest Γ also stand for the longer waves that the mesh misses, so their shares, and those of the lowest frequencies, depend on the mesh. The four-phonon rates are sampled at random, so the lifetime and share of a mode that is scattered mostly that way can be far off.", "It would be 13% higher without four-phonon scattering, the same with one isotope of each element, and the same by relaxation times. Tunnelling between modes gives 41% of it, or 0.80 W/(m K), which is left out of the shares of the heat above. Our own correction for the longest sound waves, which phono3py's mesh samples poorly, gives 7% of the conductivity. In grains of 100 nm, whose walls scatter every phonon, it is 1.83 W/(m K), or 94% as much. That includes 0.80 W/(m K) of tunnelling, which was calculated again with the walls' scattering added to the modes' widths. Of the heat in those grains, tunnelling aside, half is carried below 111 cm⁻¹ and nine tenths below 332, and the lowest three branches carry 44%. With tunnelling, the conductivity within such a grain is 1.89 W/(m K) along a, 1.89 along b and 1.71 along c. Tunnelling isn't calculated again for the mean values without four-phonon scattering and with one isotope of each element, but is held at 0.80 W/(m K).", "By the fitted force constants, the lowest optical mode at Γ is 84 cm⁻¹, moving the atoms mostly along c, with 86% of its kinetic energy on Ba (73% on Ba1 and 14% on Ba2); and the lowest mode of the waves that double the cell, at A, is 60 cm⁻¹, moving the atoms mostly perpendicular to c, with 56% of its kinetic energy on Ba (34% on Ba1 and 22% on Ba2), 26% on Sn and 18% on O (11% on O1). A mode can be low because its atoms are heavy, so these shares needn't show which atom is held most loosely.", "At 600 K its phonons are strongly damped. Heat then also shifts their frequencies, which is left out, and can change the value by a third or more.", "A separate calculation of its harmonic spectrum, by frozen waves, found no imaginary mode at its own wavevectors.", "The remaining notes are on the crystal's structure and ground state.", "A non-collinear magnetic order, of which none was calculated, is likely to be lower."]}, "run_times": {"this_property": ["Drawing of randomly displaced supercells: 3 s on 4 vCPUs (AMD EPYC).", "r²SCAN+U single point, 48 runs (spin-polarised): from 52 s (90 atoms, 2×2×2 k-mesh) to 16 min (150 atoms, 2×2×2 k-mesh) on 16 vCPUs, summing to 2.9 h.", "PBEsol+U single point, 2 runs (30 atoms, 24 k-points, spin-polarised): 19 to 22 s each on 4 vCPUs (AMD EPYC).", "PBEsol+U single point, 2 runs (30 atoms, spin-polarised): 35 s (128 k-points) and 48 s (96 k-points) on 16 vCPUs.", "PBEsol+U search for the lowest filling of the orbitals (30 atoms, 8 k-points, spin-polarised, light settings): 12 s on 4 vCPUs (AMD EPYC).", "PBEsol+U relaxation (30 atoms, 48 k-points, spin-polarised, 5 steps): 21 s on 16 vCPUs (Intel Xeon).", "PBEsol+U single point with band energies, 3 runs (30 atoms, 96 k-points, spin-polarised): from 26 s (bands at 10 k-points) to 61 s (bands at 118 k-points) on 16 vCPUs, summing to 2.0 min.", "PBEsol+U DFPT permittivity and Born charges with their ground state (30 atoms, 96 k-points, further k-points of its own for the field's response, spin-polarised): 12 min on 16 vCPUs (AMD EPYC).", "phono3py and FourPhonon, phonon Boltzmann transport with three-phonon scattering and randomly sampled four-phonon processes, after a fit of force constants to given forces (15 atoms, 567 three-phonon q-points): 4.3 min on 16 vCPUs (AMD EPYC).", "Together these used 52 vCPU-hours."]}}